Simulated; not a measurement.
{"formula": "MgAu2In2", "space_group": "Pmmn", "property": "orbital make-up of the electronic states", "method": {"name": "r²SCAN, with Löwdin's projections of the states", "program": "our DFT code", "known_error": "In our tests on 61 crystals, our DFT code and VASP agreed within 0.05 eV on a centre and 1 point on a share nine times in ten, but another choice of orbitals often changes a share by 10 to 60% of itself, and typically moves a centre by 0.1 eV, or by 0.3 for an early metal's d and 0.7 for a metal's p."}, "notes": ["Our DFT code projects the states on free atoms' orbitals, made orthogonal by Löwdin's method, and our own script averages over energy, so counts and shares are approximate.", "A shell's centre is the mean energy of the middle 80% of its filled states, over all its element's atoms, and its marks are the means around their 10% and 90% points. Its count includes its share of the bonds, so a formally empty shell has one too.", "Energies are from the Fermi level, and states are counted down to −12 eV, or −17 for In 5s and In 5p. A shell may have gaps between its marks, so its centre is a mean and needn't be a level. Weight in a distant band can pull a mark far out, and the centre too.", "Densities of states are of both spins, and are converged to about 5%, except beside narrow peaks and in dips. Those at the Fermi level are averaged over about 0.1 eV, so beside a steep edge they take in its tail.", "The rest of the states lies in shells that aren't named, such as most elements' outer s, or in no orbital, as between the atoms. Most metals' empty p shells aren't projected on, so their neighbours' counts and shares take in part of that weight.", "These states are calculated without spin–orbit coupling, which would split Au 5d and In 5p."], "values": {"filled_shells": {"Au 5d": {"electrons_per_atom": 9.7, "centre_eV": -5.2, "lower_mark_eV": -6.2, "upper_mark_eV": -4.1}, "In 5s": {"electrons_per_atom": 1.3, "centre_eV": -5.77, "lower_mark_eV": -8.8, "upper_mark_eV": -1.4}, "In 5p": {"electrons_per_atom": 2.4, "centre_eV": -3.42, "lower_mark_eV": -7.3, "upper_mark_eV": -0.6}}, "states_at_the_fermi_level_per_eV_per_atom": 0.27, "mean_states_per_eV_per_atom_in_ranges_from_the_fermi_level": {"−1.5 to 0 eV": 0.33, "−0.3 to 0 eV": 0.28, "0 to 0.3 eV": 0.26, "0 to 1.5 eV": 0.24}, "shares_at_the_fermi_level_percent": {"In 5p": 54, "In 5s": 12, "Au 5d": 8, "the rest": 26}, "states_at_the_fermi_level_per_eV_per_atom_of_its_element": {"Au 5d": 0.057, "In 5s": 0.082, "In 5p": 0.37}}, "structure": {"origin_choice": 2, "cell": {"a": 4.679, "b": 4.693, "c": 9.665}, "sites": [["Mg", "2a", 0.25, 0.25, 0.1713], ["Au", "2b", 0.25, 0.75, 0.0117], ["Au", "2b", 0.25, 0.75, 0.6653], ["In", "2a", 0.25, 0.25, 0.4967], ["In", "2a", 0.25, 0.25, 0.8242]], "relaxed_in": "r²SCAN", "starting_structure": "a calculated one from the Alexandria database"}, "ground_state": {"method": "r²SCAN", "program": "our DFT code", "energy_above_hull_meV_per_atom": 19, "magnetic_order": "none"}, "notes_on_the_results": {"notes": ["Within 1.5 eV of the Fermi level the density of states, per eV and atom and averaged over about 0.1 eV, is highest (0.37) at the upper end of that range. Within 1.5 eV of the Fermi level it is lowest (0.20) at +0.85 eV."]}, "run_times": {"this_property": ["Our DFT code, r²SCAN single point with density of states (10 atoms, 256 k-points, 1,372-point k-mesh for the density of states): 32 s on 16 vCPUs (AMD EPYC)."]}}